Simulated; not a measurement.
{"what": "The passage of one H₂ molecule from the gas through graphene with a divacancy rebuilt as three pentagons and three heptagons.", "series": ["Gases through graphene with a divacancy rebuilt as three pentagons and three heptagons (the gas changes)", "H₂ through openings in graphene (the opening changes)"], "method": "Plane-wave PAW DFT in VASP 6.6.1, with Gaussian smearing of 0.05 eV, and a correction of the energy for the cell's dipole. Structures, and every value that names no other method, are from r²SCAN+rVV10 on a shifted 2×2 k-mesh, at its own lattice constant. Structures, paths and vibrations are on quicker settings (450 eV, coarser grids and softer datasets), and the values under energies are single points at 500 eV. At each minimum and top the next lower total moment was tried too. So was the next higher, if the free guest and the empty sheet have that much, if moments were opposed, or if the gap for turning a spin was under 1.2 eV. Where a low-lying state had two or more unpaired electrons on separate atoms, one start with those opposed was tried as well. The values of HSE06+D3(BJ), rev-vdW-DF2, RPBE+D3(0) are single points at those structures, from r²SCAN+rVV10's lowest spin state and any of another total within 0.4 eV, and not their own minima or saddles. D3 is added by the library dftd3, with no three-body term. Each value under energies includes the change that r²SCAN+rVV10 gave on a shifted 4×4 k-mesh. The periodic cell is neutral, with one guest, and the sheet free-standing, with no substrate or field. Spin is collinear, with no spin–orbit coupling. Energies are static, with no zero-point or thermal terms, except where they say so.", "search": "The learned potential PET-MAD-S 1.6 proposed the structures. It relaxed the gas from 36 random places and turns within the sheet, each at a fixed height and within 1.9 Å of the defect's middle, and from ten above it. From 1 of the lowest of those in which the gas and the sheet stayed whole, it pulled the gas out to both sides, which gave no whole way through. For its well, r²SCAN+rVV10 also relaxed the gas from just over that middle, in two turns. Minima were relaxed in r²SCAN+rVV10 with every atom free and the cell fixed. No way was tried on which the gas comes out in pieces or changes atoms with the sheet, and reactions weren't searched for, so a lower route or minimum may exist.", "lab_check": "This kind missed four of its five marks against measurements, in r²SCAN+rVV10, one of them only for want of two rates. The barriers out of bilayer silica's cage for Ar, Kr and Xe are 1% under, 11% over and 22% over those that we infer from release temperatures on Ru (Zhong et al., Adv. Funct. Mater. 29, 1806583), so their rise from Ar to Xe is 57% too steep. Ten wells on graphene are 19% deeper in all than values scaled from graphite's, and neon's twice as deep. Three wells' heights are within 4%. Of twelve measured limits on rates through perfect sheets, ten are met, and for two we have no rate. We found no measured barrier for a known vacancy, boundary or hole, so those are unchecked.", "known_errors": "The search can miss a lower path or minimum. Eight random cases were searched again, harder and from another seed: seven gave the same within 2 meV, and one a top 16% higher. In cells 1.8 times as large, three cases on graphene and h-BN had tops and wells within 7%. The other functionals are at the main one's lattice constant, so part of their spread is strain. In graphene and h-BN, RPBE gains about 0.8 eV for each Å by which the sheet's bonds lengthen in all, which can be most of a low barrier, and rev-vdW-DF2 a third of that. On the chalcogenides that turns the relaxations' noise into up to 0.01 eV, or all of helium's well. ", "definitions": "Energies count from the free, relaxed gas and the empty sheet, unless they say otherwise. The path runs from above the sheet to below it. A height is that of the gas's centre of mass over the sheet's middle plane, as that lies about the opening. A well is a minimum in which the gas is whole, and none of its atoms lies within 1.2 times their covalent radii's sum of one of the sheet's. A minimum that fails that test counts as bonded, but for a noble gas's. The energy that is simply called the well's is that of the lowest before the path's first hump, or where the faces are alike, of any deeper one after its last, whose mirror image would come first. One within the opening is any between the first and last humps, and can lie outside the sheet. The contacts are the shortest, and the tightest for the atoms' covalent radii, and needn't be whole shells. An element's widening is the mean move, away from the gas and within the sheet's plane, of its atom that is nearest to the gas and any up to 0.3 Å further. A tilt is the angle of the molecule's axis from the upward normal.", "empty_sheet": {"cell": "C70", "lattice_constant_A": 2.456, "faces_are_alike": true, "widest_straight_channel_radius_to_the_nuclei_A": 1.59, "buckling_A": 0.0, "cell_moment_muB": 0, "about": "It was relaxed from the lowest form that an earlier search, in our DFT code, had found from starts near the plain cut. One whose atoms have hopped to other sites could be lower."}, "free_gas": {"bonds_A": ["H–H 0.742"], "moment_muB": 0}, "outcome": "There is no barrier to give, as the learned potential found no way on which the gas came through whole and left the sheet's atoms in their places. DFT didn't test that. The search met a minimum in which the gas has broken, 0.31 eV under the free gas in r²SCAN+rVV10, which includes any change in the sheet's own form. The barrier to that wasn't calculated.", "energies": {"well_over_the_free_gas_eV": {"r²SCAN+rVV10": -0.048, "HSE06+D3(BJ)": -0.059, "rev-vdW-DF2": -0.055, "RPBE+D3(0)": -0.059}, "bonded_minimum_over_the_free_gas_eV": {"r²SCAN+rVV10": -0.31, "HSE06+D3(BJ)": -0.54, "rev-vdW-DF2": -0.18, "RPBE+D3(0)": -0.16}}, "agreement": {"well_over_the_free_gas": "The 4 functionals span 0.011 eV (23% of r²SCAN+rVV10's value), and agree on the sign."}, "well": {"height_A": 2.97, "from_the_axis_A": 1.9, "tilt_degrees": 69, "own_bonds_A": ["H–H 0.744"], "closest_contacts_A": ["H to C 3.14", "H to C 3.15", "H to C 3.30", "H to C 3.36", "H to C 3.38", "H to C 3.40"], "bader_charge_e": 0.0, "largest_move_of_a_sheet_atom_A": 0.0, "cell_moment_muB": 0}, "bonded_minimum": {"height_A": -0.07, "from_the_axis_A": 1.96, "tilt_degrees": 23, "own_bonds_A": ["H–H 3.035"], "closest_contacts_A": ["H to C 1.10", "H to C 1.11"], "bader_charge_e": 0.15, "largest_move_of_a_sheet_atom_A": 0.35, "cell_moment_muB": 0}, "structures": {"about": "Cartesian positions in Å, from r²SCAN+rVV10, of the guest and then of 24 of the sheet's atoms about its way.", "cell": [[14.737, 0.0, 0.0], [-7.368, 12.762, 0.0], [0.0, 0.0, 14.0]], "empty": ["C -0.17 2.70 0.00", "C 2.36 -2.65 0.00", "C 3.62 -3.43 0.00", "C 2.42 -1.20 0.00", "C 2.42 1.20 0.00", "C 3.75 0.70 0.00", "C 1.12 3.37 0.00", "C 2.36 2.65 0.00", "C 3.75 -0.70 0.00", "C 4.97 -1.40 0.00", "C -3.48 0.72 0.00", "C -1.27 -5.00 0.00", "C -2.48 -2.90 0.00", "C -1.27 -3.60 0.00", "C -3.48 -0.72 0.00", "C -2.25 -1.50 0.00", "C -2.25 1.50 0.00", "C 1.16 -4.85 0.00", "C -0.17 -2.70 0.00", "C 1.12 -3.37 0.00", "C 0.00 0.00 0.00", "C 1.49 0.00 0.00", "C -0.74 1.29 0.00", "C -0.74 -1.29 0.00"], "well": ["H 1.26 -1.75 3.10", "H 0.59 -1.58 2.84", "C -0.17 2.70 0.00", "C 2.36 -2.65 0.00", "C 3.62 -3.43 0.00", "C 2.42 -1.20 0.00", "C 2.42 1.20 0.00", "C 3.75 0.70 0.00", "C 1.12 3.37 0.00", "C 2.36 2.65 0.00", "C 3.75 -0.70 0.00", "C 4.96 -1.40 0.00", "C -3.48 0.72 0.00", "C -1.27 -5.00 0.00", "C -2.48 -2.90 0.00", "C -1.27 -3.60 0.00", "C -3.48 -0.72 0.00", "C -2.25 -1.50 0.00", "C -2.25 1.50 0.00", "C 1.16 -4.85 0.00", "C -0.17 -2.70 0.00", "C 1.12 -3.37 0.00", "C 0.00 0.00 0.00", "C 1.49 0.00 0.00", "C -0.74 1.29 0.00", "C -0.74 -1.29 0.00"], "bonded_minimum": ["H 1.55 -0.15 1.37", "H 2.15 -1.17 -1.43", "C -0.17 2.70 0.04", "C 2.37 -2.71 -0.03", "C 3.62 -3.45 -0.03", "C 2.40 -1.22 -0.35", "C 2.46 1.24 0.04", "C 3.77 0.70 -0.07", "C 1.11 3.37 0.05", "C 2.38 2.66 0.05", "C 3.78 -0.68 -0.19", "C 4.97 -1.39 -0.14", "C -3.49 0.72 -0.02", "C -1.26 -4.99 0.04", "C -2.49 -2.90 -0.01", "C -1.27 -3.59 0.02", "C -3.48 -0.72 -0.03", "C -2.28 -1.51 -0.03", "C -2.27 1.50 0.00", "C 1.17 -4.86 0.06", "C -0.17 -2.68 0.01", "C 1.13 -3.38 0.03", "C -0.08 0.01 0.02", "C 1.48 0.00 0.28", "C -0.77 1.28 0.01", "C -0.75 -1.29 -0.02"]}, "run_times": ["r²SCAN+rVV10 relaxations of the perfect sheet's unit in VASP, at eight lattice constants (2 atoms): 292 s on 8 vCPUs (AMD EPYC).", "r²SCAN+rVV10 relaxation in VASP, with any trials of other spin states, 6 runs (70 to 72 atoms): 1,359 to 6,605 s each on 16 vCPUs (AMD EPYC, Intel Xeon).", "r²SCAN+rVV10 relaxation in VASP, with any trials of other spin states (2 atoms): 126 s on 8 vCPUs (AMD EPYC).", "a search for resting places and paths, by the learned potential PET-MAD-S 1.6 (72 atoms): 380 s on 8 vCPUs (AMD EPYC).", "single points in VASP, with any trials of other spin states, by r²SCAN+rVV10, rev-vdW-DF2, RPBE+D3(0), 3 runs (70 to 72 atoms): 5,478 to 6,840 s each on 16 vCPUs (AMD EPYC, Intel Xeon).", "single points in VASP, with any trials of other spin states, by r²SCAN+rVV10, HSE06+D3(BJ), 3 runs (70 to 72 atoms): 2,706 to 5,901 s each on 32 vCPUs (AMD EPYC).", "the guest's vibrations by finite differences, in r²SCAN+rVV10, in VASP (2 atoms): 444 s on 8 vCPUs (Intel Xeon).", "single points in VASP, with any trials of other spin states, by r²SCAN+rVV10, rev-vdW-DF2, RPBE+D3(0) (2 atoms): 145 s on 8 vCPUs (Intel Xeon).", "single points in VASP, with any trials of other spin states, by r²SCAN+rVV10, HSE06+D3(BJ) (2 atoms): 103 s on 8 vCPUs (Intel Xeon).", "single points in VASP, with any trials of other spin states, by r²SCAN+rVV10 (2 atoms): 59 s on 8 vCPUs (Intel Xeon)."]}